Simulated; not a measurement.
{"material": "amorphous Zn₆₁Ga₂₃Ge₈Si₈ oxide", "family": "amorphous oxide semiconductors", "design": {"base": "Zn", "second": "Ge", "second_percent": 8, "third": "Ga", "third_percent": 23, "fourth": "Si", "fourth_percent": 8}, "nominal_atomic_percent": {"Ga": 10.11, "Ge": 3.52, "O": 56.04, "Si": 3.52, "Zn": 26.81}, "method": "One cell of this glass, which learned potentials quenched from the melt and DFT then relaxed. One cell's values scatter about the glass's. Springs kept the hot anions from pairing. So fast a quench leaves more disorder than a real glass has, and the composition may really crystallise or unmix. VASP then calculated the cells in r²SCAN+rVV10 at one k-point, without spin. A cell counts as relaxed if no force is over 0.15 eV/Å. A learned potential proposes how the ions follow a strain or a field, and directions in which it slides are pinned. That can leave one cell's modulus a fifth too high. The moduli are Voigt's averages, an upper bound. Neighbours are counted within 1.32 times the cation's usual distance to its three nearest anions, and their means are over the cations. The mean bond length averages each kind of bond's median. The formation energy is from the elements' crystals and molecules, whose runs had their own cutoff and k-meshes, with no correction. The electrons' responses are plain r²SCAN's. ε∞ is from our DFT code, by perturbation theory on a 3×3×3 mesh, with the cells as VASP had relaxed them. The ions' part of κ is VASP's, with Born charges from a finite field at one k-point. The spectrum is VASP's, of independent electrons on a 3×3×3 mesh, with the empty bands raised by HSE06's shift. Tauc's line is fitted where α is 30,000 to 200,000 per cm, and no gap is given where it ends well below the cells' lowest transitions. The index is at 633 nm, from our DFT code's ε∞, with that spectrum's dispersion.", "check_against_measurements": {"summary": "Against measurements on dense films and bulk glasses of oxides and oxynitrides, this method's mean error, and its root-mean-square error in a change, were: density 1% low and 5% (45 cases); Young's modulus 18% low and 21% (29 cases); index 1% high and 3% (34 cases); dielectric constant κ 3% low and 37% (76 cases); Tauc gap 13% low and 23% (31 cases, and 1 with no value). Over amorphous materials of all sorts, they were 1% high and 2% for 50 bond lengths, and 1% high and 13% for 53 coordination numbers. No formation energy or thermal conductivity was compared. Those cases had ε∞ from VASP's finite field at one k-point, so the index and κ with our DFT code's ε∞ haven't been compared with measurements.", "properties": {"density": {"bar": "met", "least_change_taken_as_resolved": "12%"}, "Young's modulus": {"bar": "missed, with an error in a change of 21% (23% among films), against a bar of 11% and 64% for predicting no change", "least_change_taken_as_resolved": "26%"}, "refractive index": {"bar": "missed, with an error in a change of 4.1% among films, against a bar of 3.5% and 19% for predicting no change", "least_change_taken_as_resolved": "7%"}, "dielectric constant κ": {"bar": "missed, with an error in a change of 37% (45% among films), against a bar of 15% and 90% for predicting no change", "least_change_taken_as_resolved": "57%"}, "mean bond length": {"bar": "missed, with an error in a change of 2.7% among films, against a bar of 2% and 22% for predicting no change", "least_change_taken_as_resolved": "4%"}, "mean coordination number": {"bar": "missed, with an error in a change of 13% (15% among films), against a bar of 10% and 69% for predicting no change", "least_change_taken_as_resolved": "17%"}}}, "atoms_in_the_cell": {"Ga": 10, "Ge": 4, "O": 56, "Si": 3, "Zn": 27}, "density_g_per_cm3": 5.016, "youngs_modulus_gpa": 88.275, "mean_coordination": 4.25, "mean_bond_length_angstrom": 1.92, "formation_energy_ev_per_atom": -1.812, "static_dielectric_constant": 11.123, "refractive_index": 1.929, "bulk_modulus_gpa": 84.841, "shear_modulus_gpa": 33.271, "electronic_dielectric_constant": 3.594, "hse06_gap_between_levels_at_gamma_ev": 3.095, "failures": [], "structure_from_the_learned_potential": {"cubic_cell_side_angstrom": 10.805, "positions_angstrom": {"Ga": [[5.562, 4.713, 7.676], [5.439, 8.022, 8.767], [5.583, 9.991, 2.511], [8.044, 0.777, 3.922], [7.278, 7.287, 6.53], [1.124, 4.471, 5.173], [0.257, 6.622, 3.234], [1.349, 2.133, 3.331], [7.991, 2.569, 6.495], [6.875, 1.99, 9.075]], "Ge": [[7.274, 6.467, 3.355], [9.227, 3.964, 3.593], [4.731, 9.124, 5.649], [3.268, 4.821, 9.678]], "O": [[5.404, 8.971, 4.009], [2.598, 3.252, 5.018], [4.208, 0.101, 1.762], [4.001, 9.066, 8.317], [8.317, 3.835, 5.222], [9.256, 10.324, 3.59], [0.38, 8.323, 4.04], [10.609, 4.503, 10.126], [2.113, 3.259, 2.057], [7.115, 8.506, 9.423], [7.782, 3.043, 10.303], [0.373, 1.535, 9.746], [3.301, 7.769, 2.049], [0.047, 3.185, 4.223], [7.505, 0.955, 5.724], [6.777, 9.387, 1.239], [2.345, 3.331, 9.732], [4.263, 4.625, 6.461], [3.649, 7.788, 5.452], [6.136, 8.88, 6.734], [8.644, 0.459, 0.627], [9.389, 3.017, 7.522], [8.497, 7.683, 2.967], [6.763, 6.476, 5.01], [8.239, 2.394, 3.106], [5.514, 0.98, 9.818], [4.215, 5.064, 3.774], [9.825, 5.586, 4.154], [10.533, 9.308, 1.118], [8.706, 8.725, 6.346], [4.959, 4.416, 9.444], [7.852, 0.52, 8.554], [1.128, 8.321, 7.1], [5.872, 6.723, 2.349], [0.502, 5.073, 6.769], [6.049, 6.483, 7.846], [2.508, 5.945, 8.628], [8.669, 6.371, 7.394], [3.119, 5.566, 0.519], [2.203, 8.055, 10.477], [7.622, 5.978, 0.041], [7.656, 4.806, 2.824], [2.513, 1.277, 7.948], [2.844, 0.819, 10.393], [1.684, 5.988, 4.269], [0.838, 0.79, 1.997], [5.245, 2.913, 4.626], [6.521, 3.095, 7.586], [10.296, 7.22, 9.325], [5.311, 3.343, 1.368], [9.812, 3.763, 1.787], [0.206, 6.245, 1.448], [1.574, 0.66, 4.45], [4.233, 0.001, 5.968], [6.318, 0.679, 3.315], [4.753, 7.408, 10.483]], "Si": [[4.082, 4.008, 5.001], [3.35, 7.297, 0.539], [1.948, 1.77, 9.406]], "Zn": [[10.557, 0.269, 0.324], [4.024, 0.079, 8.856], [1.718, 7.572, 5.47], [8.644, 2.282, 1.143], [3.697, 4.338, 2.082], [0.531, 5.565, 8.651], [10.149, 7.879, 7.439], [9.332, 5.37, 0.687], [7.669, 10.216, 7.052], [9.421, 4.832, 6.513], [6.441, 4.422, 0.131], [2.423, 0.014, 1.329], [2.355, 8.007, 8.5], [6.361, 3.294, 3.075], [0.316, 7.788, 0.182], [4.729, 1.606, 0.679], [8.335, 6.903, 9.271], [0.479, 10.146, 3.327], [4.271, 7.075, 3.596], [9.797, 2.947, 9.323], [6.474, 7.526, 0.686], [7.347, 10.318, 10.239], [0.834, 4.206, 0.996], [9.272, 8.572, 4.539], [2.381, 0.979, 6.081], [8.71, 9.435, 1.805], [5.464, 1.087, 5.036]]}}, "structure_relaxed_by_dft": {"cubic_cell_side_angstrom": 10.731, "positions_angstrom": {"Ga": [[5.544, 4.698, 7.669], [5.423, 8.03, 8.686], [5.44, 9.957, 2.504], [7.96, 0.716, 3.88], [7.227, 7.228, 6.454], [1.154, 4.372, 5.079], [0.292, 6.549, 3.182], [1.372, 1.992, 3.159], [7.935, 2.536, 6.446], [6.782, 1.989, 9.046]], "Ge": [[7.195, 6.359, 3.286], [9.188, 3.882, 3.537], [4.661, 9.099, 5.682], [3.248, 4.858, 9.677]], "O": [[5.407, 8.982, 4.063], [2.658, 3.172, 5.045], [4.003, 0.043, 1.784], [3.958, 9.051, 8.235], [8.266, 3.786, 5.153], [9.201, 10.216, 3.544], [0.384, 8.227, 4.023], [10.516, 4.493, 10.015], [2.138, 3.223, 2.006], [7.1, 8.471, 9.384], [7.727, 3.059, 10.233], [0.341, 1.564, 9.688], [3.317, 7.862, 2.101], [0.097, 3.095, 4.125], [7.439, 0.909, 5.685], [6.682, 9.357, 1.262], [2.332, 3.357, 9.786], [4.197, 4.648, 6.499], [3.62, 7.734, 5.451], [6.086, 8.822, 6.747], [8.585, 0.452, 0.623], [9.37, 2.99, 7.43], [8.425, 7.571, 2.888], [6.674, 6.406, 4.946], [8.226, 2.322, 3.065], [5.434, 0.974, 9.782], [4.218, 5.038, 3.805], [9.782, 5.513, 4.099], [10.416, 9.196, 1.041], [8.629, 8.662, 6.269], [4.931, 4.433, 9.442], [7.809, 0.555, 8.508], [1.125, 8.304, 7.05], [5.781, 6.648, 2.294], [0.567, 5.057, 6.668], [6.049, 6.457, 7.827], [2.461, 6.02, 8.68], [8.633, 6.305, 7.303], [3.097, 5.637, 0.587], [2.222, 8.276, 10.552], [7.57, 5.951, 0.047], [7.592, 4.709, 2.747], [2.497, 1.43, 7.881], [2.787, 0.778, 10.295], [1.733, 5.902, 4.194], [0.978, 0.599, 1.902], [5.306, 2.935, 4.713], [6.472, 3.08, 7.544], [10.232, 7.184, 9.214], [5.22, 3.275, 1.368], [9.781, 3.714, 1.737], [0.256, 6.164, 1.397], [1.585, 0.641, 4.424], [4.186, 0.056, 6.031], [6.211, 0.756, 3.264], [4.715, 7.431, 10.409]], "Si": [[4.107, 3.995, 5.042], [3.362, 7.342, 0.597], [1.918, 1.804, 9.365]], "Zn": [[10.504, 0.273, 0.335], [3.993, 0.174, 8.679], [1.701, 7.435, 5.472], [8.582, 2.264, 1.115], [3.685, 4.339, 2.118], [0.509, 5.527, 8.543], [10.073, 7.852, 7.351], [9.272, 5.331, 0.675], [7.635, 10.143, 7.038], [9.401, 4.784, 6.416], [6.385, 4.404, 0.227], [2.375, 10.121, 1.029], [2.317, 8.051, 8.482], [6.308, 3.13, 3.034], [0.291, 7.681, 0.145], [4.459, 1.563, 0.693], [8.267, 6.817, 9.175], [0.541, 10.048, 3.358], [4.268, 7.04, 3.638], [9.662, 2.935, 9.258], [6.464, 7.51, 0.669], [7.266, 10.277, 10.196], [0.854, 4.131, 0.917], [9.188, 8.464, 4.461], [2.378, 1.197, 6.005], [8.627, 9.362, 1.764], [5.416, 1.086, 5.046]]}}, "run_times": ["r²SCAN response to a field in our DFT code, 4 runs (98 to 100 atoms): 25 to 31 s each on one H100."]}